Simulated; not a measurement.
{"title": "Selective deposition: binding and first reactions of Ru(cymene)(chd) [(1,3-cyclohexadiene)(p-cymene)ruthenium] on amorphous TiO₂ with 4.1 OH per nm²", "notation": "A star marks what is bound to the surface. ·H marks a molecule or ligand that has taken up a hydrogen. cymene is p-cymene and chd is 1,3-cyclohexadiene.", "series": [{"series": "Selective deposition: Ru(cymene)(chd) [(1,3-cyclohexadiene)(p-cymene)ruthenium] on each surface", "what_changes": "the surface"}, {"series": "Selective deposition: each precursor on amorphous TiO₂ with 4.1 OH per nm²", "what_changes": "the precursor"}], "method": {"slab": "The slab is a free film of fixed area, which a learned potential quenched from the melt and r²SCAN+rVV10 relaxed. Its lower part is held, and its back is bare. r²SCAN+rVV10 chose the places of three split water molecules on top, and found none of the potential's annealed forms lower. For this record DFT relaxed all but the 47 held atoms of the slab's 117 (Ti₃₆H₆O₇₅), in a periodic cell of 13.00 by 13.00 Å at 120° (1.46 nm²) that is 35 Å high.", "dft": "Plane-wave PAW DFT, with a cutoff of 540 eV (around which the plane waves fade out), the Γ point alone, Gaussian smearing of 0.01 eV and a dipole correction. Each gas is one molecule in a box, at the same cutoff. Structures were converged on r²SCAN+rVV10's own forces, to 0.03 eV/Å unless a doubt says otherwise, by our optimiser, in which a learned potential only chooses the next point. Each energy is then a single point with a search for lower electronic states, magnetic ones included. The values in HSE06-D3(BJ), optB88-vdW and rev-vdW-DF2 are such single points on r²SCAN+rVV10's structures, and not those methods' own minima or saddles. The values on a finer k-mesh are single points on the same structures. ωB97M-V was run only where r²SCAN+rVV10 gives the slab a gap of over 1.2 eV in all the states concerned.", "search_for_poses": "Poses of the whole molecule were proposed by the learned potential PET-MAD-S 1.6.0 and another learned potential, from 240 starts and by brief heating. DFT relaxed 7 of the lowest. The bound state is the lowest that stayed whole, of those and of the reactions' own starts, and a lower one may exist.", "search_for_reactions": "The sorts of reaction were chosen by rule, from the molecule's groups and the face's sites. Each was searched with the potential PET-MAD (PET-MAD-S 1.6, learned from r²SCAN without spin), with D3(BJ) added, from many docked starts at a few sites of each kind and from the lowest poses, by climbing from half-made bonds and by driving them. A second search with a learned potential proposed further paths. DFT followed the likeliest paths of the likeliest sorts, going by their tops and by how firmly their products are held. A product is its own path's, and a lower one may lie at another site. A saddle has a negative curvature in DFT, and was followed down on both sides. No barrier was searched for between the gas, the bound state and a path's own start. A lower path, or another reaction altogether, may exist.", "warnings": "The optimiser's points go through the program's interface for dynamics, which can warn of a trajectory's energy whenever the search jumps to an unrelated structure. A real change of electronic state at a given structure shows against its single point, and is then listed as a doubt.", "states": "All of these are r²SCAN+rVV10's, unless a key names another method. An atom's number is its place in the cell, and a bonded neighbour is any atom within about 1.3 times the sum of the covalent radii, which at a saddle can be a mere contact. Energies count from the surface before the step, with any arriving gas far away. An imaginary wavenumber is from DFT's curvature along a direction that the optimiser's model gave, so its size is a lower limit. Atoms' moments are Hirshfeld's. A slab's gap and edges are those of the whole thin slab at its k-points, surface states and underside included, so they aren't the material's own. Where a molecule has no bound empty level, its LUMO is a state of its box. The dipole is the whole cell's, and is positive where its positive end is on top. Lists of vibrations hold the other atoms still, and so can give a smaller imaginary one. Positions are those of the molecule and the atoms that hold it, with the vacuum along +z."}, "known_errors": ["This method's transition states missed our check against measurements: r²SCAN+rVV10 put 18 of 19, mostly of small molecules on silicon and metals, lower against the gas than experiments do, and was off by 0.38 eV on average (76% of their mean size, or 3.7 decades in a rate at 250 °C), and rev-vdW-DF2 by 0.30 eV (59%). A second check judged r²SCAN+rVV10's mean errors by pass marks that we fixed beforehand. Its measurements are mostly of small molecules, and its desorptions mostly of weakly bound ones, near 200 K. The 55 free-energy barriers to desorption from metals were 22% off, mostly too high, which passes, but is no better than guessing one value for all (rev-vdW-DF2 was 30% off, mostly too low, and misses). Without Au and Ag r²SCAN+rVV10's error is 32%, which would miss. The 31 on bare oxides and graphite were 18% off, which passes (rev-vdW-DF2 was 29% off, and misses). The 20 prefactors of desorption were 1.5 decades off, mostly too high, which only just passes, but is no better than guessing one value for all. The 16 free-energy barriers to a first reaction on metals were 26% off, mostly too low, which misses (rev-vdW-DF2 was 26% off, mostly too low, and misses). The 14 free-energy barriers to a layer's decomposition on metals were 51% off, mostly too high, which misses, and is no better than guessing one value for all (rev-vdW-DF2 was 50% off, and misses). The worst was four times too high, in a perfect layer that left its fragments no free site, and 3 more layers gave no value. The 10 chances that a precursor reacts at a collision were 4.2 decades off, too high in 8, which misses, and is no better than guessing one value for all (rev-vdW-DF2 was 4.0 decades off, too high in 8, and misses). About half of those references are our estimates from the dose that saturates a face, whereas the calculation is for its best site. The 12 chances that H₂ or CH₄ reacts at a collision with a metal were 1.6 decades off, too high in 12, which passes (rev-vdW-DF2 was 1.0 decades off, too high in 10, and passes). The 43 full layers' densities were 27% off, which misses. On metals the outcome was right for 42 of 43 molecules that react on heating, and 18 of 27 that leave whole, which misses. Another 5 of its slowest cases hadn't ended. No rate was checked for a precursor of Mo, Ru or Hf, on a native oxide, or for any precursor on a layer.", "In r²SCAN+rVV10, 39 bound states moved by 0.02 eV on average (1% of the binding), and by 0.2 eV at most. The tops of 34 fastest reactions moved by 0.11 eV (11% of the barrier): four were lower by 0.1 to 0.5 eV, and three were higher, the worst by 0.8 and 1.2 eV. Once a slower reaction's top fell by 0.5 eV, which made it the fastest. Both searches share their potentials and their rules for sites, so they can miss the same path.", "Outside the rates, energies are electronic ones, extrapolated to no smearing, with no zero-point, thermal or entropy terms and no spin–orbit coupling. They hold for this slab and coverage, and the slab's size wasn't varied for this case.", "The face is one ideal slab, without steps, defects or impurities other than any that its description names, and it carries one such molecule in each cell.", "These are calculated steps on ideal slabs, and no forecast of whether or where a film grows, even where the methods agree. A rule that we built on such steps called 22 of 50 published cases of selective deposition rightly (44%), where always saying “no selectivity” gets 25."], "binding": {"value": {"quantity": "adsorption energy, which is negative where it binds. With its sign turned it's the barrier to desorption, if none lies in the way of adsorption", "eV": {"r²SCAN+rVV10": -1.29, "HSE06-D3(BJ)": -1.56, "optB88-vdW": -1.56, "rev-vdW-DF2": -1.13, "r²SCAN+rVV10 on a finer k-mesh": -1.29}, "agreement": "The slab's 4 methods with dispersion agree on the sign, and span 0.43 eV, or 33% of r²SCAN+rVV10's value."}, "relaxed_poses_above_the_lowest_in_r²SCAN+rVV10_eV": "0.00, 0.01, 0.01, 0.01, 0.06, 0.19, 1.16. These are the relaxations' own energies, before any search for a lower magnetic state.", "shortest_distances_Å": {"its Ru to the face's H": 2.53}, "states": {"the surface alone": {"bonded_neighbours_Å": {"H111": "O81 0.97", "H116": "O115 0.96"}, "bader_charges_e": {"H111": 0.61, "H116": 0.6}, "gap_eV": {"r²SCAN+rVV10": 3.22, "HSE06-D3(BJ)": 4.4}, "band_edges_from_the_vacuum_eV": {"r²SCAN+rVV10": {"highest_filled": -7.82, "lowest_empty": -4.6}, "HSE06-D3(BJ)": {"highest_filled": -8.55, "lowest_empty": -4.15}}, "dipole_e_Å": 0.3}, "the free molecule": {"bonded_neighbours_Å": {"Ru118": "10 C at 2.12 to 2.25", "C123": "H136 1.08, C122 1.41, C124 1.43, Ru118 2.22"}, "bader_charges_e": {"Ru118": 0.67, "C123": -0.09}, "homo_lumo_gap_eV": {"r²SCAN+rVV10": 3.69, "HSE06-D3(BJ)": 4.35}}, "the bound molecule": {"bonded_neighbours_Å": {"H111": "O81 0.97", "H116": "O115 0.98", "Ru118": "10 C at 2.14 to 2.30", "C123": "H136 1.08, C124 1.42, C122 1.43, Ru118 2.19"}, "bader_charges_e": {"H111": 0.61, "H116": 0.6, "Ru118": 0.62, "C123": -0.14, "sum over the atoms from the gas": 0.1}, "gap_eV": {"r²SCAN+rVV10": 0.44, "HSE06-D3(BJ)": 1.36}, "dipole_e_Å": 0.59}}, "vibrations": {"method": "r²SCAN+rVV10, harmonic, with imaginary wavenumbers written as negative", "moving_atoms": "C16H22Ru", "zero_point_energy_less_the_reactants_eV": 0.04, "wavenumbers_per_cm": [3189, 3177, 3171, 3156, 3149, 3135, 3131, 3116, 3100, 3099, 3096, 3091, 3089, 3089, 3042, 3028, 3022, 3019, 3012, 2997, 2982, 2963, 1541, 1514, 1504, 1496, 1494, 1491, 1482, 1480, 1479, 1476, 1464, 1453, 1446, 1422, 1403, 1401, 1395, 1390, 1377, 1346, 1341, 1332, 1317, 1294, 1272, 1259, 1233, 1214, 1194, 1168, 1159, 1153, 1128, 1127, 1104, 1078, 1062, 1045, 1041, 1021, 1018, 1015, 990, 964, 954, 938, 932, 926, 919, 899, 894, 879, 869, 856, 854, 836, 813, 811, 688, 674, 650, 636, 584, 568, 535, 515, 464, 446, 438, 419, 407, 385, 377, 354, 338, 310, 285, 280, 247, 235, 197, 181, 164, 147, 133, 119, 101, 82, 70, 67, 48, 42, 35, 27, 20]}, "positions_Å": "O81 -0.71 -0.08 15.67; H111 0.12 -0.33 16.11; O115 5.57 -2.02 16.76; H116 4.97 -1.39 17.20; Ru118 3.64 0.36 18.46; C119 -0.36 2.73 18.22; C120 1.17 2.68 18.25; C121 1.75 3.60 17.18; C122 1.63 1.25 18.14; C123 2.11 0.66 16.92; C124 2.47 -0.71 16.85; C125 2.42 -1.54 18.01; C126 2.74 -3.00 17.96; C127 1.99 -0.94 19.22; C128 1.58 0.42 19.28; H129 -0.73 2.35 17.26; H130 -0.72 3.75 18.33; H131 -0.80 2.13 19.02; H132 1.50 3.04 19.23; H133 1.33 3.36 16.20; H134 1.50 4.64 17.40; H135 2.84 3.51 17.12; H136 2.22 1.27 16.03; H137 2.83 -1.13 15.92; H138 3.17 -3.33 18.91; H139 3.45 -3.23 17.17; H140 1.83 -3.58 17.78; H141 1.99 -1.53 20.13; H142 1.28 0.85 20.23; C143 5.07 2.99 19.10; C144 4.91 2.29 20.45; C145 4.75 0.80 20.26; C146 5.58 0.09 19.33; C147 5.72 0.75 18.08; C148 5.00 1.98 17.98; H149 6.03 3.53 19.04; H150 4.29 3.74 18.96; H151 5.78 2.49 21.10; H152 4.04 2.68 20.99; H153 4.46 0.25 21.16; H154 5.99 -0.90 19.51; H155 6.26 0.30 17.26; H156 4.93 2.40 16.98"}, "reactions": [{"sort": "addition of the face's O–H to its chd ligand and its Ru", "equation": "O–H* + Ru(cymene)(chd) → O–Ru(cymene)(chd·H)*", "reacting_bonds": {"where_the_path's_search_began": "at an OH bonded to one Ti, with that group's own hydrogen", "bonds_to_form": ["H116–C148", "Ru118–O115"], "bonds_to_break": ["O115–H116"], "bonds_free_to_break_or_stay": ["Ru118–C148"]}, "outcome": "Two saddles were found on the path.", "values": [{"quantity": "barrier, from the bound molecule to the highest saddle", "eV": {"r²SCAN+rVV10": 0.43, "HSE06-D3(BJ)": 0.49, "optB88-vdW": 0.45, "rev-vdW-DF2": 0.45, "r²SCAN+rVV10 on a finer k-mesh": 0.43}, "agreement": "The slab's 4 methods with dispersion span 0.06 eV, or 14% of r²SCAN+rVV10's value."}, {"quantity": "energy of the highest saddle, from the reactants apart", "eV": {"r²SCAN+rVV10": -0.86, "HSE06-D3(BJ)": -1.07, "optB88-vdW": -1.1, "rev-vdW-DF2": -0.69, "r²SCAN+rVV10 on a finer k-mesh": -0.86}, "agreement": "The slab's 4 methods with dispersion agree on the sign, and span 0.41 eV, or 48% of r²SCAN+rVV10's value."}, {"quantity": "reaction energy with all the products on the surface, from the reactants apart", "eV": {"r²SCAN+rVV10": -1.79, "HSE06-D3(BJ)": -1.92, "optB88-vdW": -2.06, "rev-vdW-DF2": -1.55, "r²SCAN+rVV10 on a finer k-mesh": -1.79}, "agreement": "The slab's 4 methods with dispersion agree on the sign, and span 0.51 eV, or 28% of r²SCAN+rVV10's value."}], "states": [{"state": "the path's start", "is": "a minimum", "energy_eV": -1.28, "lengths_Å": {"H116–C148": 2.28, "Ru118–O115": 3.36, "O115–H116": 0.99, "Ru118–C148": 2.2}, "bonded_neighbours_Å": {"O115": "H116 0.99, Ti100 1.76", "H116": "O115 0.99", "Ru118": "10 C at 2.11 to 2.25", "C148": "H156 1.09, C147 1.43, C143 1.53, Ru118 2.20"}, "bader_charges_e": {"O115": -1.15, "H116": 0.6, "Ru118": 0.64, "C148": -0.13, "sum over the atoms from the gas": 0.11}, "gap_eV": {"r²SCAN+rVV10": 0.62, "HSE06-D3(BJ)": 1.43}, "dipole_e_Å": 0.65}, {"state": "saddle 1", "is": "a saddle", "energy_eV": -0.86, "lengths_Å": {"H116–C148": 1.42, "Ru118–O115": 3.1, "O115–H116": 1.38, "Ru118–C148": 2.26}, "angles_deg": {"O115–H116–C148": 141, "Ru118–C148–H116": 59, "H116–O115–Ru118": 26, "C148–Ru118–O115": 56}, "imaginary_wavenumber_per_cm": 1038, "bonded_neighbours_Å": {"O115": "Ti100 1.69", "H116": "Ru118 1.95", "Ru118": "H116 1.95, 10 C at 2.09 to 2.28", "C148": "H156 1.09, C147 1.46, C143 1.54, Ru118 2.26"}, "bader_charges_e": {"O115": -1.02, "H116": 0.31, "Ru118": 0.74, "C148": -0.16, "sum over the atoms from the gas": 0.5}, "gap_eV": {"r²SCAN+rVV10": 1.66, "HSE06-D3(BJ)": 2.61}, "dipole_e_Å": 1.26}, {"state": "intermediate 1", "is": "a minimum", "energy_eV": -0.99, "lengths_Å": {"H116–C148": 1.2, "Ru118–O115": 3.25, "O115–H116": 1.89, "Ru118–C148": 2.33}, "other_bonds_since_the_reactants": "H116–Ru118 formed"}, {"state": "saddle 2", "is": "a saddle", "energy_eV": -0.89, "lengths_Å": {"H116–C148": 1.13, "Ru118–O115": 2.86, "O115–H116": 2.01, "Ru118–C148": 2.57}, "angles_deg": {"O115–H116–C148": 149, "Ru118–C148–H116": 57, "H116–O115–Ru118": 49, "C148–Ru118–O115": 68}, "imaginary_wavenumber_per_cm": 111, "bonded_neighbours_Å": {"O115": "Ti100 1.66", "H116": "C148 1.13", "Ru118": "9 C at 2.11 to 2.27", "C148": "H156 1.09, H116 1.13, C147 1.50, C143 1.53"}, "bader_charges_e": {"O115": -1.01, "H116": 0.05, "Ru118": 0.83, "C148": -0.01, "sum over the atoms from the gas": 0.84}, "gap_eV": {"r²SCAN+rVV10": 1.87, "HSE06-D3(BJ)": 2.87}, "dipole_e_Å": 1.55}, {"state": "the path's end", "is": "a minimum", "energy_eV": -1.79, "lengths_Å": {"H116–C148": 1.09, "Ru118–O115": 2.04, "O115–H116": 2.36, "Ru118–C148": 3.14}, "bonded_neighbours_Å": {"O115": "Ti100 1.70, Ru118 2.04", "H116": "C148 1.09", "Ru118": "O115 2.04, 9 C at 2.11 to 2.28", "C148": "H116 1.09, H156 1.10, C147 1.51, C143 1.53"}, "bader_charges_e": {"O115": -1.01, "H116": -0.01, "Ru118": 0.94, "C148": 0.08, "sum over the atoms from the gas": 0.81}, "gap_eV": {"r²SCAN+rVV10": 1.24, "HSE06-D3(BJ)": 2.12}, "dipole_e_Å": 1.11}], "vibrations_at_its_top": {"method": "r²SCAN+rVV10, harmonic, with imaginary wavenumbers written as negative", "moving_atoms": "C16H23ORu", "zero_point_energy_less_the_reactants_eV": -0.05, "wavenumbers_per_cm": [3199, 3192, 3164, 3164, 3152, 3147, 3119, 3112, 3111, 3110, 3098, 3095, 3093, 3087, 3080, 3052, 3024, 3022, 3018, 3018, 2995, 2992, 1549, 1525, 1503, 1498, 1490, 1484, 1483, 1477, 1476, 1472, 1469, 1445, 1434, 1410, 1407, 1403, 1395, 1388, 1380, 1345, 1339, 1328, 1319, 1308, 1296, 1265, 1233, 1218, 1212, 1202, 1171, 1166, 1158, 1131, 1126, 1101, 1098, 1071, 1063, 1049, 1031, 1025, 1017, 1005, 998, 971, 954, 944, 930, 928, 912, 898, 893, 879, 866, 858, 850, 838, 821, 819, 766, 707, 686, 653, 641, 578, 572, 534, 522, 478, 450, 444, 430, 425, 393, 383, 357, 335, 318, 284, 278, 271, 262, 260, 236, 224, 193, 182, 166, 146, 127, 111, 97, 90, 58, 52, 43, 37, 29, 16, -1031]}, "positions_Å": {"saddle 1": "Ti100 -0.41 8.31 15.35; O115 -0.84 9.19 16.73; H116 -1.24 9.29 18.04; Ru118 -2.75 10.06 19.01; C119 -5.00 13.58 16.90; C120 -3.75 12.95 17.53; C121 -2.52 13.17 16.66; C122 -4.01 11.50 17.83; C123 -3.60 10.46 16.98; C124 -3.84 9.10 17.33; C125 -4.52 8.73 18.51; C126 -4.79 7.29 18.83; C127 -4.89 9.78 19.39; C128 -4.66 11.14 19.05; H129 -5.25 13.08 15.96; H130 -4.83 14.64 16.69; H131 -5.87 13.50 17.56; H132 -3.58 13.44 18.49; H133 -2.70 12.86 15.62; H134 -2.26 14.23 16.64; H135 -1.66 12.61 17.04; H136 -3.02 10.66 16.09; H137 -3.43 8.32 16.70; H138 -4.72 7.11 19.91; H139 -4.09 6.64 18.31; H140 -5.80 7.02 18.52; H141 -5.35 9.54 20.34; H142 -4.92 11.92 19.75; C143 0.47 9.79 19.27; C144 0.07 11.26 19.18; C145 -1.30 11.48 19.81; C146 -1.78 10.61 20.83; C147 -1.61 9.22 20.55; C148 -0.81 8.96 19.35; H149 1.07 9.60 20.17; H150 1.07 9.49 18.41; H151 0.81 11.90 19.68; H152 0.05 11.57 18.13; H153 -1.62 12.51 19.85; H154 -2.39 10.94 21.66; H155 -1.99 8.44 21.20; H156 -0.69 7.90 19.13", "the path's end": "Ti100 -0.34 8.30 15.45; O115 -0.82 9.02 16.91; H116 0.19 7.28 18.15; Ru118 -2.03 9.54 18.46; C119 -4.24 13.49 17.10; C120 -2.96 12.71 17.46; C121 -1.93 12.78 16.34; C122 -3.32 11.30 17.82; C123 -3.44 10.27 16.88; C124 -3.81 8.94 17.24; C125 -4.10 8.58 18.56; C126 -4.55 7.21 18.92; C127 -3.91 9.59 19.55; C128 -3.51 10.91 19.19; H129 -4.72 13.05 16.22; H130 -3.99 14.53 16.86; H131 -4.95 13.48 17.92; H132 -2.52 13.17 18.35; H133 -2.36 12.49 15.37; H134 -1.57 13.80 16.23; H135 -1.08 12.12 16.55; H136 -3.15 10.45 15.85; H137 -3.83 8.18 16.48; H138 -4.21 6.91 19.91; H139 -4.20 6.48 18.18; H140 -5.65 7.16 18.91; H141 -4.03 9.34 20.60; H142 -3.34 11.65 19.97; C143 1.48 8.69 19.19; C144 1.04 10.09 18.76; C145 -0.27 10.47 19.41; C146 -0.93 9.53 20.25; C147 -0.91 8.19 19.77; C148 0.36 7.64 19.16; H149 1.84 8.76 20.23; H150 2.33 8.35 18.59; H151 1.80 10.82 19.05; H152 0.95 10.15 17.67; H153 -0.41 11.53 19.64; H154 -1.54 9.84 21.10; H155 -1.54 7.47 20.28; H156 0.67 6.77 19.75"}}, {"sort": "loss of its chd to the gas", "equation": "Ru(cymene)(chd) → Ru(cymene)* + chd", "reacting_bonds": {"where_the_path's_search_began": "at an OH bonded to one Ti", "bonds_to_form": ["Ru118–O115"], "bonds_to_break": ["Ru118–C145", "Ru118–C146", "Ru118–C147", "Ru118–C148"]}, "outcome": "One saddle was found on the path.", "doubts": ["Some of these results are doubtful; see the notes after them."], "values": [{"quantity": "barrier, from the bound molecule to the highest saddle", "eV": {"r²SCAN+rVV10": 1.68, "HSE06-D3(BJ)": 1.49, "optB88-vdW": 1.72, "rev-vdW-DF2": 1.93, "r²SCAN+rVV10 on a finer k-mesh": 1.69}, "agreement": "The slab's 4 methods with dispersion span 0.44 eV, or 26% of r²SCAN+rVV10's value."}, {"quantity": "energy of the highest saddle, from the reactants apart", "eV": {"r²SCAN+rVV10": 0.39, "HSE06-D3(BJ)": -0.07, "optB88-vdW": 0.16, "rev-vdW-DF2": 0.8, "r²SCAN+rVV10 on a finer k-mesh": 0.39}, "agreement": "The slab's 4 methods with dispersion disagree on the sign, and span 0.87 eV, or 223% of r²SCAN+rVV10's value."}, {"quantity": "reaction energy with all the products on the surface, from the reactants apart", "eV": {"r²SCAN+rVV10": -0.02, "HSE06-D3(BJ)": -0.47, "optB88-vdW": -0.27, "rev-vdW-DF2": 0.34, "r²SCAN+rVV10 on a finer k-mesh": -0.02}, "agreement": "The slab's 4 methods with dispersion disagree on the sign, and span 0.81 eV."}, {"quantity": "reaction energy with the by-product in the gas, from the reactants apart", "eV": {"r²SCAN+rVV10": 0.84, "HSE06-D3(BJ)": 0.57, "optB88-vdW": 0.72, "rev-vdW-DF2": 1.07, "r²SCAN+rVV10 on a finer k-mesh": 0.84}, "agreement": "The slab's 4 methods with dispersion agree on the sign, and span 0.50 eV, or 60% of r²SCAN+rVV10's value."}, {"quantity": "desorption energy of the by-product, which includes the surface's relaxation afterwards, with no barrier searched for", "eV": {"r²SCAN+rVV10": 0.86, "HSE06-D3(BJ)": 1.04, "optB88-vdW": 0.99, "rev-vdW-DF2": 0.72, "r²SCAN+rVV10 on a finer k-mesh": 0.86}, "agreement": "The slab's 4 methods with dispersion agree on the sign, and span 0.32 eV, or 37% of r²SCAN+rVV10's value."}], "notes": ["Where two minima follow each other on the path, the saddle between them wasn't located. They can differ in conformation or in bonding."], "states": [{"state": "the saddle", "is": "a saddle", "energy_eV": 0.39, "lengths_Å": {"Ru118–O115": 2.12, "Ru118–C145": 3.28, "Ru118–C146": 2.71, "Ru118–C147": 3.41, "Ru118–C148": 4.19}, "angles_deg": {"C145–Ru118–O115": 99, "C146–Ru118–O115": 75, "C147–Ru118–O115": 62, "C148–Ru118–O115": 74}, "imaginary_wavenumber_per_cm": 70, "bonded_neighbours_Å": {"O115": "H116 0.96, Ti100 1.96, Ru118 2.12", "Ru118": "O115 2.12, C125 2.13, C124 2.14, C128 2.20, C127 2.22, C122 2.26, C123 2.26", "C145": "H153 1.09, C146 1.35, C144 1.49", "C146": "H154 1.08, C145 1.35, C147 1.46", "C147": "H155 1.08, C148 1.34, C146 1.46", "C148": "H156 1.09, C147 1.34, C143 1.50"}, "bader_charges_e": {"O115": -1.19, "Ru118": 0.83, "C145": -0.03, "C146": -0.09, "C147": -0.04, "C148": -0.07}, "moments_muB": {"cell": 2.0, "Ru118": 0.76, "Ti55": 0.6, "Ti103": 0.15}, "gap_eV": {"r²SCAN+rVV10": 0.35, "HSE06-D3(BJ)": 1.43}, "dipole_e_Å": 1.31}, {"state": "the path's end", "is": "a minimum", "energy_eV": -0.02, "lengths_Å": {"Ru118–O115": 2.1, "Ru118–C145": 4.42, "Ru118–C146": 3.97, "Ru118–C147": 4.64, "Ru118–C148": 5.37}, "bonded_neighbours_Å": {"O115": "H116 0.96, Ti100 1.97, Ru118 2.10", "Ru118": "O115 2.10, O102 2.20, C124 2.14, C125 2.18, C128 2.19, C127 2.19, C123 2.22, C122 2.25", "C145": "H153 1.08, C146 1.34, C144 1.50", "C146": "H154 1.08, C145 1.34, C147 1.46", "C147": "H155 1.09, C148 1.35, C146 1.46", "C148": "H156 1.09, C147 1.35, C143 1.50"}, "bader_charges_e": {"O115": -1.19, "Ru118": 0.84, "C145": -0.03, "C146": -0.05, "C147": -0.06, "C148": -0.08}, "moments_muB": {"cell": 2.0, "Ru118": 0.75, "Ti55": 0.58, "Ti103": 0.16}, "gap_eV": {"r²SCAN+rVV10": 0.35, "HSE06-D3(BJ)": 1.4}, "dipole_e_Å": 1.39, "other_bonds_since_the_reactants": "O102–Ru118 formed"}, {"state": "the surface after the step", "is": "a minimum", "lengths_Å": {"Ru118–O115": 2.09}, "bonded_neighbours_Å": {"O115": "H116 0.96, Ti100 1.97, Ru118 2.09", "Ru118": "O115 2.09, O102 2.19, C124 2.15, C128 2.18, C127 2.19, C125 2.19, C123 2.20, C122 2.23"}, "bader_charges_e": {"O115": -1.19, "Ru118": 0.84}, "moments_muB": {"cell": 2.0, "Ru118": 0.72, "Ti55": 0.55, "Ti103": 0.19}, "gap_eV": {"r²SCAN+rVV10": 0.35, "HSE06-D3(BJ)": 1.35}, "band_edges_from_the_vacuum_eV": {"r²SCAN+rVV10": {"highest_filled": -3.68, "lowest_empty": -3.33}, "HSE06-D3(BJ)": {"highest_filled": -4.3, "lowest_empty": -2.96}}, "dipole_e_Å": 1.31, "other_bonds_since_the_reactants": "O102–Ru118 formed"}], "notes_on_the_results": {"doubts": ["Ru118–C147 and Ru118–C148 parted between the path's start and intermediate 1, where no saddle was located, so the saddles given are those of other parts of the step.", "Intermediate 1 lies 0.87 eV above the path's start. No path up to it was converged, so a higher saddle may lie there.", "The total spin changes between the path's start and intermediate 1. The crossing between the spin states wasn't calculated, and may lie higher or slow the step."]}}], "other_sorts_that_were_searched": [{"sort": "addition of the face's O–H to its cymene ligand and its Ru", "equation": "O–H* + Ru(cymene)(chd) → O–Ru(chd)(cymene·H)*", "outcome": "DFT followed it, but its top, its product or its rate was unsound, so its values are left out. As calculated it wasn't clearly faster than those that are given, though it might be."}], "rates": {"about": "Rates are by transition-state theory, from each named method's energies on r²SCAN+rVV10's structures, with a value for each temperature. The spread is the range of the methods' logarithms. rev-vdW-DF2 and optB88-vdW are close kin, so their agreement shows little. Gases are ideal, with their translation, rigid rotation, symmetry number and spin. Calculated vibrations are r²SCAN+rVV10's harmonic ones, of the whole molecule and of the surface's light atoms that it engages. A small imaginary one counts as real, and any under 50 cm⁻¹ is raised to that. Every site is taken to cover 0.2 nm², to match the calculated one, to ignore its neighbours and to trap each molecule that strikes it while it's empty. Desorption follows from that by detailed balance. “At once” marks a constant over kT/h, about 10¹³ s⁻¹, where this theory fails and no spread is given. A reaction's rate is how fast an unreacted site is converted for good, if that were its only reaction. A product can fall back until its by-product leaves, or until a further step uses it up, which is assumed to take a second. Only the time that a site spends unreacted is counted, so a rate can exceed that step's. The rate includes the wait for a molecule, so it can't exceed the collisions, and methods that all reach that limit may still differ on the barrier. Tunnelling, other conformers and a weakly bound molecule's free gliding are left out, so the spread isn't the whole error. These are single steps on an ideal face, and not rates of growth.", "celsius": [150, 250, 350, 450], "gas_pressure_Pa": 10, "log10_collisions_with_a_site_per_second": [4.2, 4.1, 4.1, 4.0], "the_whole_molecule": {"vibrations": "calculated", "entropy_of_adsorption_J_per_mol_K_at_250_C_and_1_bar": -205, "desorption": {"log10_prefactor_per_second_at_250_C": 18.6, "arrhenius_activation_energy_eV_at_250_C": {"r²SCAN+rVV10": 1.16, "rev-vdW-DF2": 1.0, "optB88-vdW": 1.43, "HSE06-D3(BJ)": 1.43}, "log10_rate_constant_per_second": {"r²SCAN+rVV10": [4.7, 7.4, 9.2, 10.5], "rev-vdW-DF2": [6.6, 9.0, 10.5, 11.6], "optB88-vdW": [1.6, 4.8, 7.0, 8.6], "HSE06-D3(BJ)": [1.5, 4.8, 7.0, 8.6], "spread": [5.1, 4.2, 3.5, 3.0]}}, "log10_share_of_sites_taken_if_it_did_not_react": {"r²SCAN+rVV10": [-0.7, -3.3, -5.1, -6.4], "rev-vdW-DF2": [-2.5, -4.8, -6.4, -7.5], "optB88-vdW": [0.0, -0.8, -3.0, -4.6], "HSE06-D3(BJ)": [0.0, -0.8, -2.9, -4.5], "spread": [2.5, 4.0, 3.5, 3.0]}}, "reactions": [{"equation": "O–H* + Ru(cymene)(chd) → O–Ru(cymene)(chd·H)*", "note": "By r²SCAN+rVV10 at 150 °C its product mostly falls back, so its rate rests on the assumed further step, and would be higher if that is quicker.", "vibrations": "calculated", "over_its_transition_state_from_the_bound_molecule": {"log10_prefactor_per_second_at_250_C": 11.7, "arrhenius_activation_energy_eV_at_250_C": {"r²SCAN+rVV10": 0.32, "rev-vdW-DF2": 0.33, "optB88-vdW": 0.34, "HSE06-D3(BJ)": 0.38}, "log10_rate_constant_per_second": {"r²SCAN+rVV10": [7.9, 8.6, 9.1, 9.5], "rev-vdW-DF2": [7.7, 8.5, 9.0, 9.4], "optB88-vdW": [7.6, 8.4, 8.9, 9.3], "HSE06-D3(BJ)": [7.2, 8.0, 8.6, 9.1], "spread": [0.7, 0.6, 0.5, 0.4]}}, "log10_reverse_rate_constant_per_second": {"r²SCAN+rVV10": [3.8, 5.6, 6.8, 7.7], "rev-vdW-DF2": [4.6, 6.3, 7.4, 8.2], "optB88-vdW": [3.5, 5.4, 6.6, 7.6], "HSE06-D3(BJ)": [4.8, 6.4, 7.5, 8.3], "spread": [1.3, 1.0, 0.9, 0.7]}, "log10_rate_of_first_reaching_its_product_per_site_per_second": {"r²SCAN+rVV10": [4.2, 4.1, 3.7, 3.0], "rev-vdW-DF2": [4.1, 3.5, 2.6, 1.8], "optB88-vdW": [4.2, 4.1, 4.1, 4.0], "HSE06-D3(BJ)": [4.2, 4.1, 4.1, 3.9], "spread": [0.1, 0.6, 1.5, 2.2]}, "log10_rate_per_site_per_second_if_it_were_the_only_reaction": {"r²SCAN+rVV10": [3.3, -0.3, -2.9, -4.7], "rev-vdW-DF2": [0.6, -2.6, -4.8, -6.4], "optB88-vdW": [3.8, 2.2, -0.7, -2.8], "HSE06-D3(BJ)": [2.4, 0.8, -1.8, -3.8], "spread": [3.2, 4.8, 4.1, 3.6]}}, {"equation": "Ru(cymene)(chd) → Ru(cymene)* + chd", "vibrations": "calculated", "over_its_transition_state_from_the_bound_molecule": {"log10_prefactor_per_second_at_250_C": 13.8, "arrhenius_activation_energy_eV_at_250_C": {"r²SCAN+rVV10": 1.69, "rev-vdW-DF2": 1.94, "optB88-vdW": 1.73, "HSE06-D3(BJ)": 1.51}, "log10_rate_constant_per_second": {"r²SCAN+rVV10": [-6.4, -2.5, 0.1, 2.0], "rev-vdW-DF2": [-9.3, -4.9, -1.9, 0.3], "optB88-vdW": [-6.9, -2.9, -0.2, 1.7], "HSE06-D3(BJ)": [-4.1, -0.7, 1.6, 3.3], "spread": [5.2, 4.2, 3.5, 3.0]}}, "log10_reverse_rate_constant_per_second": {"r²SCAN+rVV10": [7.5, 8.4, 9.0, 9.4], "rev-vdW-DF2": [7.0, 8.0, 8.6, 9.1], "optB88-vdW": [7.2, 8.2, 8.8, 9.3], "HSE06-D3(BJ)": [7.6, 8.4, 9.0, 9.5], "spread": [0.6, 0.4, 0.4, 0.4]}, "desorption_of_its_by_product": {"log10_prefactor_per_second_at_250_C": 16.7, "arrhenius_activation_energy_eV_at_250_C": {"r²SCAN+rVV10": 0.74, "rev-vdW-DF2": 0.61, "optB88-vdW": 0.87, "HSE06-D3(BJ)": 0.92}, "log10_rate_constant_per_second": {"r²SCAN+rVV10": [7.8, 9.5, 10.7, 11.5], "rev-vdW-DF2": [9.4, 10.8, 11.8, 12.4], "optB88-vdW": [6.3, 8.3, 9.6, 10.6], "HSE06-D3(BJ)": [5.7, 7.8, 9.2, 10.2], "spread": [3.7, 3.0, 2.6, 2.2]}}, "log10_chance_that_a_colliding_molecule_reacts_before_it_leaves": {"r²SCAN+rVV10": [-11.3, -10.0, -9.1, -8.5], "rev-vdW-DF2": [-16.0, -13.9, -12.4, -11.3], "optB88-vdW": [-9.4, -8.0, -7.3, -6.9], "HSE06-D3(BJ)": [-7.6, -6.3, -5.6, -5.4], "spread": [8.4, 7.6, 6.8, 5.9]}, "log10_rate_per_site_per_second_if_it_were_the_only_reaction": {"r²SCAN+rVV10": [-7.2, -5.9, -5.0, -4.4], "rev-vdW-DF2": [-11.8, -9.7, -8.3, -7.3], "optB88-vdW": [-7.9, -4.0, -3.3, -2.9], "HSE06-D3(BJ)": [-6.0, -2.2, -1.6, -1.3], "spread": [5.8, 7.5, 6.7, 6.0]}}]}, "notes_on_the_results": {"doubts": ["This is one patch of 1.5 nm² of one glass, whose sites differ from each other and from other patches'. It has a hollow about 5 Å deep. In r²SCAN+rVV10 its three water molecules gain 1.35, 1.05 and 0.44 eV in turn, so the last is too weakly bound to stay even in moist air, and the second would probably desorb in a hot, dry reactor."]}, "run_times": ["placing of the adsorbate's starts, by geometry alone: 11 s on 4 vCPUs (Intel Xeon).", "relaxations with a learned potential, and not DFT, 2 runs (156 atoms): 2 to 49 s each on one shared H100.", "anneals by molecular dynamics, and relaxations with a learned potential, and not DFT, 5 runs (142 to 156 atoms): 16 to 79 s each on one shared H100.", "search for poses with the learned potential PET-MAD-S 1.6.0 and D3 (156 atoms): 2,018 s on 16 vCPUs (AMD EPYC).", "r²SCAN+rVV10 relaxation, with the learned potential PET-MAD choosing the steps, 17 runs (117 to 156 atoms): 66 to 1,335 s each on 16 vCPUs (AMD EPYC, Intel Xeon).", "r²SCAN+rVV10 single point, with a search for lower electronic states, 35 runs (117 to 156 atoms): 96 to 3,485 s each on 16 vCPUs (AMD EPYC, Intel Xeon).", "r²SCAN+rVV10 relaxation of a molecule in the DFT code, with the learned potential PET-MAD choosing the steps (39 atoms): 61 s on 16 vCPUs (AMD EPYC).", "r²SCAN+rVV10 single point of a molecule in the DFT code, with a search for lower electronic states, 2 runs (39 atoms): 84 to 172 s each on 16 vCPUs (AMD EPYC, Intel Xeon).", "search for the step's paths with the learned potential PET-MAD and D3(BJ), 3 runs (156 atoms): 3,550 to 5,862 s each on 32 vCPUs (AMD EPYC, Intel Xeon).", "first guesses at the step's saddles with the learned potential PET-MAD and D3(BJ), 3 runs (156 atoms): 526 to 655 s each on 16 vCPUs (AMD EPYC, Intel Xeon).", "searches for saddles and their ends with a learned potential, and not DFT, 9 runs (156 atoms): 40 to 508 s each on one shared H100.", "turning groups about their bonds, with no energies, 3 runs: 3 to 5 s each on 4 vCPUs (AMD EPYC).", "checks of the proposed structures with the learned potential PET-MAD and D3(BJ), 3 runs (156 atoms): 345 to 447 s each on 8 vCPUs (Intel Xeon).", "r²SCAN+rVV10 search for saddles and their ends in the DFT code, with the learned potential PET-MAD choosing the steps, 5 runs (156 atoms): 2,288 to 19,828 s each on 32 vCPUs (AMD EPYC, Intel Xeon).", "r²SCAN+rVV10 relaxation of a molecule in the DFT code, with the learned potential PET-MAD choosing the steps (14 atoms): 129 s on 8 vCPUs (Intel Xeon).", "r²SCAN+rVV10 single point of a molecule in the DFT code, with a search for lower electronic states, 2 runs (14 atoms): 223 to 253 s each on 8 vCPUs (Intel Xeon).", "rev-vdW-DF2 single point of a molecule in the DFT code, with a search for lower electronic states (39 atoms): 70 s on 16 vCPUs (Intel Xeon).", "optB88-vdW single point of a molecule in the DFT code, with a search for lower electronic states (39 atoms): 42 s on 16 vCPUs (AMD EPYC).", "HSE06-D3(BJ) single point of a molecule in the DFT code, with a search for lower electronic states (39 atoms): 14 s on one H200.", "rev-vdW-DF2 single point of a molecule in the DFT code, with a search for lower electronic states (14 atoms): 154 s on 8 vCPUs (Intel Xeon).", "optB88-vdW single point of a molecule in the DFT code, with a search for lower electronic states (14 atoms): 156 s on 8 vCPUs (Intel Xeon).", "HSE06-D3(BJ) single point of a molecule in the DFT code, with a search for lower electronic states (14 atoms): 197 s on 8 vCPUs (Intel Xeon).", "rev-vdW-DF2 single point, with a search for lower electronic states, 2 runs (117 to 156 atoms): 49 to 73 s each on 16 vCPUs (AMD EPYC).", "optB88-vdW single point, with a search for lower electronic states, 2 runs (117 to 156 atoms): 92 to 94 s each on 16 vCPUs (AMD EPYC, Intel Xeon).", "HSE06-D3(BJ) single point, with a search for lower electronic states (117 atoms): 17 s on one H200.", "rev-vdW-DF2 single points on 4 structures in the DFT code, with a search for lower electronic states, 3 runs (156 atoms): 290 to 1,134 s each on 16 vCPUs (AMD EPYC, Intel Xeon).", "optB88-vdW single points on 4 structures in the DFT code, with a search for lower electronic states, 3 runs (156 atoms): 285 to 950 s each on 16 vCPUs (AMD EPYC, Intel Xeon).", "HSE06-D3(BJ) single points on 4 structures in the DFT code, with a search for lower electronic states, 3 runs (156 atoms): 3,090 to 8,344 s each on 16 vCPUs (AMD EPYC, Intel Xeon).", "r²SCAN+rVV10 single points on 4 structures in the DFT code, with a search for lower electronic states (156 atoms): 5,866 s on 32 vCPUs (Intel Xeon).", "rev-vdW-DF2 single points on 3 structures in the DFT code, with a search for lower electronic states (156 atoms): 222 s on 16 vCPUs (AMD EPYC).", "optB88-vdW single points on 3 structures in the DFT code, with a search for lower electronic states (156 atoms): 803 s on 16 vCPUs (Intel Xeon).", "HSE06-D3(BJ) single points on 3 structures in the DFT code, with a search for lower electronic states (156 atoms): 1,642 s on 16 vCPUs (AMD EPYC).", "r²SCAN+rVV10 single points on 3 structures in the DFT code, with a search for lower electronic states (156 atoms): 3,339 s on 16 vCPUs (AMD EPYC).", "r²SCAN+rVV10 single points on 4 structures in the DFT code, with a search for lower electronic states, 2 runs (156 atoms): 3,918 to 11,595 s each on 16 vCPUs (AMD EPYC, Intel Xeon).", "r²SCAN+rVV10 force constants by finite differences in the DFT code, 36 runs (39 to 156 atoms): 259 to 5,400 s each on 16 vCPUs (AMD EPYC, Intel Xeon).", "HSE06-D3(BJ) single point, with a search for lower electronic states (156 atoms): 665 s on 16 vCPUs (AMD EPYC).", "r²SCAN+rVV10 force constants by finite differences in the DFT code (14 atoms): 418 s on 8 vCPUs (AMD EPYC)."]}